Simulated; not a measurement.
{"formula": "Y2CoIr", "space_group": "Fm-3m", "property": "orbital make-up of the electronic states", "method": {"name": "r²SCAN, with Löwdin's projections of the states", "program": "our DFT code", "known_error": "In our tests on 61 crystals, our DFT code and VASP agreed within 0.05 eV on a centre and 1 point on a share nine times in ten, but another choice of orbitals often changes a share by 10 to 60% of itself, and typically moves a centre by 0.1 eV, or by 0.3 for an early metal's d and 0.7 for a metal's p."}, "notes": ["Our DFT code projects the states on free atoms' orbitals, made orthogonal by Löwdin's method, and our own script averages over energy, so counts and shares are approximate.", "A shell's centre is the mean energy of the middle 80% of its filled states, over all its element's atoms, and its marks are the means around their 10% and 90% points. Its count includes its share of the bonds, so a formally empty shell has one too.", "Energies are from the Fermi level, and states are counted down to −12 eV, or −17 for Y 4d. A shell may have gaps between its marks, so its centre is a mean and needn't be a level. Weight in a distant band can pull a mark far out, and the centre too.", "Densities of states are of both spins, and are converged to about 5%, except beside narrow peaks and in dips. Those at the Fermi level are averaged over about 0.1 eV, so beside a steep edge they take in its tail.", "The rest of the states lies in shells that aren't named, such as most elements' outer s, or in no orbital, as between the atoms. Most metals' empty p shells aren't projected on, so their neighbours' counts and shares take in part of that weight.", "The d shell of Y is wide enough to take in part of the neighbours' states, so its weight in the filled states and at the Fermi level can be too high.", "These states are calculated without spin–orbit coupling, which would split Ir 5d.", "The remaining notes are on the crystal's structure and ground state.", "r²SCAN puts the magnetic metals Cr, Fe and Co too low in energy beside many of their compounds, so one that has been made can seem unstable, most of all where that element is among its competing phases.", "r²SCAN can give a metal moments that are too large, or that the real one lacks, and can choose the wrong order."], "caution": "The crystal's structure or ground state is in some doubt; see the notes after the results.", "structure": {"cell": {"a": 6.813}, "sites": [["Y", "8c", 0.25, 0.25, 0.25], ["Co", "4a", 0, 0, 0], ["Ir", "4b", 0.5, 0.5, 0.5]], "relaxed_in": "r²SCAN", "starting_structure": "a calculated one from the Alexandria database"}, "values": {"filled_shells": {"Y 4d": {"electrons_per_atom": 2.2, "centre_eV": -2.3, "lower_mark_eV": -4.0, "upper_mark_eV": -0.6}, "Co 3d": {"electrons_per_atom": 7.8, "centre_eV": -1.77, "lower_mark_eV": -3.1, "upper_mark_eV": -0.9}, "Ir 5d": {"electrons_per_atom": 8.1, "centre_eV": -2.57, "lower_mark_eV": -3.4, "upper_mark_eV": -1.5}}, "states_at_the_fermi_level_per_eV_per_atom": 0.33, "mean_states_per_eV_per_atom_in_ranges_from_the_fermi_level": {"−1.5 to 0 eV": 0.96, "−0.3 to 0 eV": 0.3, "0 to 0.3 eV": 0.35, "0 to 1.5 eV": 0.55}, "shares_at_the_fermi_level_percent": {"Y 4d": 39, "Ir 5d": 17, "Co 3d": 10, "the rest": 34}, "states_at_the_fermi_level_per_eV_per_atom_of_its_element": {"Y 4d": 0.25, "Co 3d": 0.13, "Ir 5d": 0.22}}, "ground_state": {"method": "r²SCAN", "program": "our DFT code", "energy_above_hull_meV_per_atom": 54, "magnetic_order": "antiferromagnetic"}, "notes_on_the_results": {"notes": ["Within 1.5 eV of the Fermi level the density of states, per eV and atom and averaged over about 0.1 eV, is highest (2.50) at −1.10 eV. It stays above half of that from −1.23 to −0.93 eV. Within 1.5 eV of the Fermi level it is lowest (0.29) at −0.15 eV.", "The remaining notes are on the crystal's structure and ground state.", "In its magnetic order, a distortion strains the crystal by up to 0.2%, which is averaged out in the structure that is given."]}, "run_times": {"this_property": ["Our DFT code, r²SCAN single point with density of states (8 atoms, 384 k-points, 1,960-point k-mesh for the density of states, spin-polarised): 22 s on 16 vCPUs (AMD EPYC)."]}}